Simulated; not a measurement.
{"formula": "CsCdBr3", "space_group": "P6_3/mmc", "property": "point defect", "of": {"defect": "Br vacancy"}, "method": {"name": "r²SCAN+rVV10 supercell at one k-point, searched from several starting structures in PBEsol, corrected for its size, and set against HSE06's band edges", "program": "VASP 6.6.1, with our DFT code for the band edges and the permittivity, and pydefect 0.10.1 for the correction", "known_error": "Seven anion vacancies' levels were 0.6 eV from measured ones on average; formation energies were 0.5 eV off for Schottky and Frenkel pairs, nearly all in halides, and a like calculation of neutral oxygen vacancies was 0.8 eV off."}, "notes": ["Charges from +1 to −1 were calculated, in a supercell of 50 atoms whose images lie 10.1 Å apart. There, at one mean-value k-point, away from Γ, VASP relaxed seven defect structures with PBEsol, and then, with r²SCAN+rVV10, the best at each charge that the defect held. A relaxation stops, often at its first step in the second functional, once it is predicted to gain under 4 meV more in the first or 8 meV in the second, and that gain is counted. One that runs out of steps may have up to 50 meV left. The size correction (after Kumagai and Oba) uses a static permittivity of 6.8 to 10.9 by axis.", "The remaining notes are on the crystal's structure and ground state.", "The gap of a halide in r²SCAN+rVV10 is typically 25 to 35% too narrow, by our tests."], "caution": "Some of these results are doubtful; see the notes after them.", "values": {"host_band_gap_eV": 4.12, "stable_charges": [1, -1], "further_charges_may_be_stable": true, "transition_levels": [{"charges": "+1/-1", "above_valence_band_eV": 2.92, "below_conduction_band_eV": 1.2}], "formation_energy_with_fermi_level_at_valence_band_top_eV": {"+1": -1.67, "0": 1.33, "-1": 4.17}, "formation_energy_with_fermi_level_in_mid_gap_eV": 0.39, "growth_for_these_energies": {"favours_the_defect": "most", "chemical_potentials_from_elements_at_0_K_eV": {"Br": -1.68}, "in_equilibrium_with": ["elemental Cd", "solid CsBr from the Materials Project"]}, "opposite_growth": {"chemical_potentials_from_elements_at_0_K_eV": {"Br": -1.08}, "in_equilibrium_with": ["Br₂ gas at 1000 K and 1 bar"], "adds_to_formation_energy_eV": 0.6}, "capture_of_a_carrier": {"charge_before": -1, "captures": "hole", "zero_phonon_line_eV": 2.84, "relaxation_energy_eV": 1.02, "mean_phonon_energy_meV": 14, "huang_rhys_factor": 74.4, "classical_barrier_to_nonradiative_capture_eV": 0.8, "emission_peak_if_radiative_eV": 1.81, "emission_width_at_300_K_eV": 0.55}}, "structure": {"cell": {"a": 7.637, "c": 6.656}, "sites": [["Cs", "2c", "1/3", "2/3", 0.25], ["Cd", "2a", 0, 0, 0], ["Br", "6h", 0.8321, 0.6642, 0.25]], "relaxed_in": "r²SCAN+rVV10", "starting_structure": "a measured one from the Crystallography Open Database"}, "ground_state": {"method": "r²SCAN+rVV10", "program": "our DFT code", "energy_above_hull_meV_per_atom": 0, "magnetic_order": "none"}, "notes_on_the_results": {"notes": ["Aligned by the mean electrostatic potential, HSE06's valence-band top lies 0.41 eV below r²SCAN+rVV10's, and its conduction-band bottom 0.19 eV above r²SCAN+rVV10's, whose gap is 3.51 eV with the supercell's settings. Unless it is said below, a deep level stays put while those edges move, so its depth changes by that edge's shift.", "The level (+1/−1) takes more than one electron at once, but there the charge 0 lies 0.08 eV higher, so near that a negative U isn't shown.", "At a charge of +1, its 2 nearest Cd (at first 2.78 Å away) move about 0.25 Å outwards. At a charge of −1, its 2 nearest Cd (at first 2.78 Å away) move by 0.5 to 0.7 Å inwards.", "At a charge of −1 the defect can capture a hole from the valence-band top, which frees 2.84 eV. The atoms then move, by 9.2 amu^½ Å in mass-weighted distance, and give 1.02 eV to phonons, so the emission peaks at 1.81 eV. Of that relaxation, 0.27 eV is the correction for the cell's size, mostly for the ions' polarisation beyond it. The motion and its forces are only those within the cell. By the forces that set off that motion, the phonons' mean energy is 14 meV, and so the Huang–Rhys factor is 74. That makes the band 0.28 eV wide at half its height in the cold, and 0.55 eV at 300 K. The two states' parabolas cross 0.80 eV up, which is the classical barrier to capture without light. Any error in HSE06's gap passes into these energies. This capture is at the level (0/−1), 2.84 eV above the valence-band top and 1.28 eV below the conduction-band bottom. That isn't among the levels above, since the state at a charge of 0 misses being stable by 0.08 eV where it comes nearest. In that state, with one unpaired electron and 81% of the atoms' spin on two Cd and two Br, its 2 nearest Cd (at first 2.78 Å away) move about 0.2 Å inwards. Stiff modes rule the phonons' mean energy, so the Huang–Rhys factor is a lower bound. The hole is taken from its band's edge, though by this method it first traps itself in this crystal, by 0.40 eV, which would lower the zero-phonon line by as much. In our tests in GaN, this method's emission peaks were 0.15 to 0.9 eV too low.", "Br₂ is taken as no richer than at 1000 K and 1 bar, and all else is at 0 K. With the Fermi level less than 1.67 eV above the valence-band top its energy is below zero, so it would form until it had pushed the Fermi level back.", "HSE06 often makes so wide a gap too narrow, by a few tenths of an eV or, in the widest, by over 2 eV, so levels may lie further from one edge or both than is given, and one just inside the true gap may be missed. The edges' error also passes into the formation energies of charged states, and of those with a shallow or localised carrier.", "The remaining notes are on the crystal's structure and ground state.", "The crystal's relaxation began in space group P6_3mc with 10 atoms in the primitive cell, and ended within 0.03 Å of the higher symmetry of space group P6_3/mmc."]}, "run_times": {"this_property": ["Our DFT code, r²SCAN single point, 2 runs (10 atoms): 8 s (36 k-points) and 14 s (150 k-points) on 4 vCPUs (AMD EPYC).", "Our DFT code, r²SCAN single point with band energies, 2 runs (10 atoms, 36 k-points): 10 s (bands at 8 k-points) and 17 s (bands at 40 k-points) on 4 vCPUs (AMD EPYC).", "Our DFT code, HSE06 single point with band energies (10 atoms, 3×3×3 k-mesh, bands at 1 k-point): 64 s on 16 vCPUs (Intel Xeon).", "Our DFT code, r²SCAN single point with band energies (10 atoms, 80 k-points, bands at 4 k-points): 14 s on 4 vCPUs (Intel Xeon 6975P-C).", "Our DFT code, r²SCAN DFPT Γ-point phonons, permittivity and Born charges with their ground state (10 atoms, 36 k-points, further k-points of its own for the field's response): 2.8 min on 4 vCPUs (Intel Xeon Platinum 8175M).", "pydefect, finite-size charge corrections, 7 runs: 2 to 3 s each on 4 vCPUs (AMD EPYC), summing to 19 s.", "Its runs, timed or not, include those on the perfect crystal, and any on an element, but not those behind its hull of competing phases."]}}